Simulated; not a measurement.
{"formula": "NH4(HF)4F", "space_group": "I4_1/a", "property": "refractive index and optical absorption", "method": {"name": "r²SCAN+rVV10 by independent particles, moved to HSE06's gap, without excitons, local fields, phonons or spin–orbit coupling", "program": "dft", "known_error": "In our tests on three crystals of molecules or rare-gas atoms the refractive index was 6 to 9% too high, partly because their relaxed cells are denser than the measured ones."}, "notes": ["The onsets rest on HSE06's gap, which is too narrow in such crystals, and leave out excitons, which lower a real edge and so take back much of that error, or reverse it. In our two tests, that gap lay 0.3 and 0.4 eV above the measured edge of absorption.", "The remaining notes are on the crystal's structure and ground state.", "In a crystal of molecules, the gap in r²SCAN+rVV10 was typically 35 to 45% narrower than by G₀W₀ in our tests."], "values": {"refractive_index_at_long_wavelengths": 1.31, "electronic_permittivity": 1.72, "refractive_index_at_589_nm": 1.31, "birefringence_at_long_wavelengths": 0.003, "birefringence_at_589_nm": 0.003, "abbe_number": 130, "onset_of_direct_absorption_at_1_per_μm_eV": 9.93, "onset_above_band_gap_eV": 0.08, "onset_of_direct_absorption_at_10_per_μm_eV": 10.58, "direct_absorption_at_589_nm_per_μm": 0, "efficiency_of_an_ideal_solar_cell_0.5_μm_thick_by_direct_absorption_percent": 0.0}, "structure": {"origin_choice": 2, "cell": {"a": 6.221, "c": 13.113}, "sites": [["N", "4a", 0, 0.25, 0.125], ["H", "16f", 0.0973, 0.1566, 0.1697], ["H", "16f", 0.1265, 0.1097, 0.6912], ["F", "4b", 0, 0.25, 0.625], ["F", "16f", 0.2091, 0.0144, 0.735]], "relaxed_in": "r²SCAN+rVV10", "starting_structure": "a measured one from the Crystallography Open Database"}, "ground_state": {"method": "r²SCAN+rVV10", "program": "dft", "energy_above_hull_meV_per_atom": 3, "magnetic_order": "none"}, "notes_on_the_results": {"notes": ["Every transition is moved up by 1.64 eV, which makes the least direct gap 9.87 eV, as in HSE06. That is also its band gap, to within 0.02 eV.", "The transition across r²SCAN+rVV10's least direct gap, at Γ, is allowed: its Kane energy 2|p|²/m is 1.28 eV, as a mean over polarisations (1.9 across c and 0.00 along c). That is summed over the 2 transitions within about 0.03 eV of the lowest.", "The polarisations' onsets lie close together: their spread, from where one reaches 1 per μm to where all do, is 0.08 eV.", "Up to 17 eV, the mean ε₂, smoothed by 0.1 eV, has peaks of 1.2 at 15.2 eV and 1.1 at 16.5 eV.", "The remaining notes are on the crystal's structure and ground state.", "Its volume ends 9% smaller than in the measured structure from which it began. The calculation leaves out thermal and zero-point expansion."]}, "run_times": {"this_property": ["HSE06 single point with band energies (28 atoms, 3×3×3 k-mesh, bands at 5 k-points): 11 s on 16 vCPUs (AMD EPYC).", "r²SCAN+rVV10 single point with independent-particle optics (28 atoms, 75 k-points, 124 bands, k·p interpolation between the k-points): 38 s on 4 vCPUs (AMD EPYC).", "r²SCAN+rVV10 single point with independent-particle optics (28 atoms, 75 k-points, 1 k-point for the optics, 54 empty bands): 26 s on 4 vCPUs (AMD EPYC).", "Together these used 7.2 vCPU-minutes."]}}